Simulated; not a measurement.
{"conductor": "CoSi2 (fluorite)", "grain_boundary": "asymmetric 45.0° boundary (4 -4 1)/(-1 -14 10) (Σ99)", "series": ["Asymmetric high-angle grain boundaries in CoSi2 (fluorite)", "The asymmetric 45.0° boundary (4 -4 1)/(-1 -14 10) (Σ99) in cubic conductors"], "method_of_the_energies": "Plane-wave PAW DFT in our DFT code, at 0 K, without vibrations or spin–orbit coupling. The periodic cell has 573 atoms, and two boundaries about 15 Å apart, which an inversion makes alike. r²SCAN relaxed its atoms (to 0.015 eV/Å, on a coarser mesh, and without the program's test for saddles) and its third vector. The energies are single points on a mesh of 8 k-points in the whole zone, in a single layer along the normal, with a Gaussian smearing of 0.15 eV extrapolated to none, and with the search for lower electronic states on. Those in PBEsol and RPBE are on r²SCAN's structures, scaled evenly to each method's own bulk volume. The plane waves fade out smoothly around 510 eV in r²SCAN, 450 eV in PBEsol and 450 eV in RPBE. The boundary's energy is the excess over the perfect crystal, on the same k-points in the plane, so that much of their error cancels.", "method_of_the_resistance": "Landauer transmission at zero bias between two semi-infinite perfect crystals, from plane-wave PAW DFT in our DFT code, in r²SCAN, PBEsol and LAK (the meta-GGA of Lebeda, Aschebrock and Kümmel), all on one structure. The junction's potential comes from a slab of 874 atoms, with about 15 Å or more of each crystal, k-points that span 38 Å or more, a Gaussian smearing of 0.1 eV and no search for lower electronic states. Each crystal's potential comes from a bulk run of its own. The plane waves fade out smoothly around 510 eV in r²SCAN, 390 eV in PBEsol and 570 eV in LAK. The conductance per area, G, is averaged over the electrons' energies at 300 K, with the atoms at rest, and is summed over 32 inequivalent k-points in r²SCAN, on a fixed mesh of 10×6. With G₁ and G₂ the perfect crystals' ballistic conductances, the specific resistance is 1/G − (1/G₁ + 1/G₂)/2, a formula that takes the arriving electrons' directions to be randomised. 1 fΩ m² is 10⁻¹⁵ Ω m². The junction is one boundary of the periodic cell, cut midway to the next on each side, and not relaxed again. The program's second, refined self-consistent run was left out.", "structure_found_by": "Learned potentials only proposed the structures. 4 independent searches, and one more from their best, made 3,782 trials on the learned PET-MAD-XS, many with annealing, that varied the grains' slide and the boundary's number of atoms, and exchanged unlike atoms, at the crystal's own composition. The learned PET-MAD ranked the best, and another learned potential annealed the lowest again. r²SCAN relaxed 33 candidates, and this is the lowest that ended soundly, as the relaxation's mesh ranked them. No larger repeat was tried, and the search kept the boundary to a layer about 10 Å thick.", "tests": "These tests began from our usual meshes, which have a single layer of k-points along the normal. We tested one randomly drawn high-angle boundary in each of nine conductors, in r²SCAN. Grains about 1.7 times as thick changed the energy by at most 3%. Outside MoSi2, they changed the resistance by 4% in Cu and by under 2% in the rest. In six, 18 Å of each crystal in place of 11, and a finer sum over k-points, each changed the resistance by under 1%. MoSi2's changed by 7% with a longer slab and by 2% with a finer sum. Searches twice as long, from other seeds, changed the energy by at most 1.9% for eight boundaries in elemental metals and eight in compounds, but two of their resistances by 5 and 9%. For one boundary each in CoAl, RhAl, IrAl, NiSi and NiSi2, 22 Å of each crystal in place of 15 changed the resistance by at most 0.4%, though a crystal's potential had strayed by up to 0.5 eV. On 15 ordered grain boundaries in 11 conductors, 25 Å of each crystal in the slab changed the resistance by at most 0.5%. As a second code, SIESTA with TBtrans repeated 21 of our smaller general boundaries and faults in PBEsol, on the same structures and by the same formula. Of those, 9 had guests, and all were drawn at random. Our DFT code's whole resistance differed from SIESTA's by a median 0.9%, and by at most 19%.", "lab_check": "We found no usable measurement of the resistance of a boundary or fault in such a compound. On elemental metals' clean boundaries this method missed its lab check, as in earlier studies, since real polycrystals resisted up to several times as much. These energies haven't been compared with measurements.", "geometry": {"chosen": "At random, from the boundaries with unlike planes on the two sides that fit a small periodic cell, are turned by over 15° and lie over 10° from a symmetric one, leaving out those near Σ3 to Σ11. It stands for a general boundary, but isn't a draw from a real film's.", "lower grain": {"plane": "(4 -4 1)", "along_x": "[1 1 0]"}, "upper grain": {"plane": "(-1 -14 10)", "along_x": "[4 -1 -1]"}, "disorientation_deg": 45.0, "that_smallest_equivalent_rotation's_axis_from_the_boundary's_normal_deg": 90, "sigma": 99, "largest_strain_of_either_grain_in_the_plane_percent": 0.0, "r²SCAN_lattice_constants_A": [5.316, 5.316, 5.316]}, "energy_J_m2": {"r²SCAN": 1.41, "PBEsol": 1.28, "RPBE": 1.13}, "resistance": {"r²SCAN": {"specific_resistance_fOhm_m2": 2.24, "conductance_per_fOhm_m2": 0.2867, "perfect_crystal's_ballistic_conductance_per_fOhm_m2": {"lower grain": 0.802, "upper grain": 0.798}, "percent_of_channels_reflected": {"lower grain": 64.3, "upper grain": 64.1}, "percent_that_must_reflect_for_want_of_a_channel_at_the_same_wavevector_of_this_cell": {"lower grain": 3.0, "upper grain": 2.0}, "change_in_the_resistance_on_every_other_k_point_percent": 0.3}, "PBEsol": {"specific_resistance_fOhm_m2": 2.13, "conductance_per_fOhm_m2": 0.2967, "perfect_crystal's_ballistic_conductance_per_fOhm_m2": {"lower grain": 0.812, "upper grain": 0.806}, "percent_of_channels_reflected": {"lower grain": 63.5, "upper grain": 63.2}, "percent_that_must_reflect_for_want_of_a_channel_at_the_same_wavevector_of_this_cell": {"lower grain": 3.0, "upper grain": 2.0}, "change_in_the_resistance_on_every_other_k_point_percent": 0.4}, "LAK": {"specific_resistance_fOhm_m2": 2.34, "conductance_per_fOhm_m2": 0.2777, "perfect_crystal's_ballistic_conductance_per_fOhm_m2": {"lower grain": 0.796, "upper grain": 0.792}, "percent_of_channels_reflected": {"lower grain": 65.1, "upper grain": 64.9}, "percent_that_must_reflect_for_want_of_a_channel_at_the_same_wavevector_of_this_cell": {"lower grain": 3.0, "upper grain": 2.0}, "change_in_the_resistance_on_every_other_k_point_percent": 0.3}}, "its_range_across_methods_as_percent_of_their_mean": 9.3, "resistivity_that_one_such_boundary_across_a_line_every_10_nm_would_add_uOhm_cm": {"r²SCAN": 22.4, "PBEsol": 21.3, "LAK": 23.4}, "resistance_over_that_of_a_wall_that_scatters_every_electron_at_random": {"r²SCAN": 1.8, "PBEsol": 1.7, "LAK": 1.9}, "copper_by_the_same_methods": {"of": "the same boundary", "specific_resistance_fOhm_m2": {"r²SCAN": 0.194, "PBEsol": 0.194, "LAK": 0.2}, "this_one's_over_that": {"r²SCAN": 12, "PBEsol": 11, "LAK": 12}}, "another_form_of_this_boundary": {"about": "In r²SCAN, the highest form on which one of the searches ended, as the relaxation's mesh ranked them.", "energy_J_m2": 1.47, "specific_resistance_fOhm_m2": 2.07}, "the_boundary": {"about": "In r²SCAN, against the perfect crystal with as many atoms. An atom is disturbed if its dozen or so nearest neighbours lie, as a root mean square, over 0.23 Å from their places on either side, where one of the wrong element counts as missing.", "repeat's_area_A2": 243.5, "excess_volume_A3_per_A2": 0.15, "disturbed_atoms_per_nm2": 58.3, "thickness_of_their_layer_A": 9.4, "change_in_pairs_within_2.48_A_per_nm2": {"Si–Si": 12.3, "Si–Co": -16.4, "Co–Co": 0.4}, "shortest_distances_A": {"Si–Si": {"here": 2.32, "in_the_bulk": 2.66}, "Si–Co": {"here": 2.15, "in_the_bulk": 2.3}, "Co–Co": {"here": 2.42, "in_the_bulk": 3.76}}, "roomiest_hole's_distance_to_its_atoms_A": {"here": 2.39, "in_the_bulk": 2.3}}, "structure": {"repeat_in_the_plane_A": [[11.276, 0.0, 0.0], [3.7587, 21.5918, 0.0]], "lower_crystal": {"fills_the_heights_below_A": -0.116, "vectors_A": [[3.7587, 0.0, 0.0], [0.0, 21.5918, 0.0], [-1.8793, -8.1787, 0.4627]], "atoms_A": [["Co", 10.336, 4.089, -0.231], ["Si", 12.216, 5.398, 0.0], ["Si", 15.974, 8.015, 0.463]]}, "atoms_between_A": [["Si", 6.569, 16.189, -0.033], ["Si", 10.327, 16.161, -0.028], ["Si", 0.935, 5.428, -0.017], ["Si", 2.824, 16.164, 0.017], ["Si", 4.707, 5.431, 0.028], ["Si", 8.466, 5.402, 0.033], ["Co", 12.222, 17.461, 0.203], ["Co", 8.448, 17.476, 0.226], ["Co", 4.693, 17.48, 0.289], ["Si", 6.572, 18.807, 0.399], ["Si", 10.336, 18.773, 0.429], ["Si", 12.22, 8.028, 0.441], ["Si", 8.461, 8.026, 0.479], ["Si", 4.707, 8.018, 0.493], ["Si", 14.088, 18.784, 0.498], ["Co", 2.821, 9.329, 0.683], ["Co", 6.583, 9.342, 0.7], ["Co", 10.338, 9.345, 0.704], ["Si", 6.574, 21.423, 0.869], ["Si", 10.347, 21.436, 0.918], ["Si", 14.103, 21.431, 0.935], ["Si", 4.691, 10.635, 0.945], ["Si", 8.46, 10.641, 0.95], ["Si", 12.218, 10.64, 0.952], ["Co", 0.932, 1.165, 1.105], ["Co", 4.709, 1.133, 1.142], ["Co", 8.469, 1.135, 1.244], ["Si", 2.832, 2.451, 1.356], ["Si", 10.345, 2.485, 1.363], ["Si", 6.58, 2.459, 1.368], ["Si", 4.679, 13.228, 1.377], ["Si", 8.451, 13.233, 1.378], ["Si", 12.218, 13.225, 1.42], ["Co", 6.557, 14.579, 1.591], ["Co", 10.321, 14.533, 1.606], ["Co", 2.83, 14.545, 1.657], ["Si", 12.207, 15.849, 1.831], ["Si", 10.344, 5.067, 1.841], ["Si", 2.844, 5.113, 1.854], ["Si", 8.449, 15.874, 1.866], ["Si", 6.595, 5.061, 1.868], ["Si", 4.679, 15.887, 1.934], ["Co", 12.217, 6.398, 2.068], ["Co", 8.453, 6.4, 2.109], ["Co", 4.728, 6.393, 2.147], ["Si", 12.227, 18.469, 2.252], ["Si", 8.468, 18.456, 2.293], ["Si", 10.337, 7.708, 2.328], ["Si", 2.831, 7.706, 2.332], ["Si", 6.585, 7.725, 2.353], ["Si", 4.659, 18.445, 2.405], ["Co", 6.551, 19.764, 2.46], ["Co", 10.358, 19.766, 2.483], ["Co", 14.075, 19.803, 2.582], ["Si", 8.434, 21.048, 2.679], ["Si", 4.727, 21.107, 2.687], ["Si", 2.802, 10.279, 2.78], ["Si", 6.564, 10.283, 2.794], ["Si", 10.328, 10.292, 2.797], ["Si", 12.207, 21.093, 2.81], ["Co", 4.668, 11.606, 3.067], ["Co", 8.448, 11.599, 3.071], ["Si", 6.564, 12.86, 3.072], ["Co", 12.212, 11.588, 3.087], ["Si", 0.989, 2.201, 3.144], ["Si", 4.725, 2.091, 3.199], ["Si", 10.334, 12.901, 3.246], ["Si", 8.5, 2.093, 3.286], ["Si", 2.794, 12.924, 3.3], ["Co", 2.894, 3.45, 3.428], ["Co", 6.616, 3.371, 3.484], ["Co", 10.326, 3.404, 3.494], ["Si", 10.334, 15.513, 3.637], ["Si", 0.968, 4.738, 3.64], ["Si", 6.544, 15.511, 3.644], ["Si", 8.493, 4.761, 3.67], ["Si", 2.793, 15.523, 3.696], ["Si", 4.76, 4.757, 3.727], ["Co", 12.194, 16.873, 3.869], ["Co", 8.46, 16.879, 4.003], ["Si", 6.593, 18.242, 4.115], ["Si", 10.357, 18.165, 4.119], ["Si", 12.23, 7.39, 4.139], ["Si", 8.439, 7.357, 4.195], ["Co", 4.68, 16.881, 4.205], ["Si", 4.71, 7.321, 4.246], ["Si", 13.988, 18.227, 4.305], ["Co", 10.305, 8.679, 4.453], ["Co", 2.844, 8.676, 4.458], ["Si", 10.327, 20.74, 4.473], ["Co", 6.561, 8.705, 4.488], ["Si", 14.167, 20.934, 4.493], ["Si", 6.621, 20.774, 4.522], ["Si", 4.696, 10.002, 4.672], ["Si", 12.17, 9.964, 4.699], ["Co", 1.036, 0.601, 4.705], ["Si", 8.427, 9.996, 4.738], ["Co", 4.746, 0.409, 4.758], ["Si", 6.627, 1.669, 4.997], ["Si", 2.961, 1.815, 5.051], ["Si", 10.378, 1.803, 5.135], ["Co", 6.552, 13.655, 5.151], ["Si", 8.506, 12.465, 5.206], ["Si", 12.169, 12.478, 5.212], ["Si", 4.577, 12.481, 5.216], ["Si", 8.404, 15.013, 5.259], ["Co", 10.347, 13.857, 5.372], ["Si", 12.15, 15.258, 5.405], ["Si", 4.69, 15.004, 5.423], ["Co", 8.443, 0.203, 5.425], ["Si", 6.661, 4.386, 5.438], ["Si", 2.936, 4.412, 5.447], ["Co", 2.728, 13.862, 5.453], ["Si", 10.419, 4.377, 5.531], ["Co", 1.001, 5.71, 5.675], ["Co", 8.496, 5.68, 5.833], ["Si", 10.382, 6.922, 5.87], ["Si", 6.64, 7.029, 5.994], ["Co", 4.809, 5.657, 6.003], ["Si", 2.879, 6.964, 6.041], ["Si", 4.747, 20.497, 6.143], ["Si", 5.875, 17.209, 6.219], ["Si", 11.544, 19.48, 6.226], ["Si", 9.013, 18.689, 6.276], ["Co", 6.787, 19.264, 6.297], ["Co", 13.852, 19.716, 6.312], ["Co", 12.648, 17.388, 6.339], ["Si", 2.767, 9.772, 6.37], ["Si", 3.59, 17.702, 6.537], ["Si", 10.206, 9.518, 6.545], ["Si", 6.412, 9.668, 6.566], ["Co", 8.122, 16.683, 6.744], ["Si", 1.214, 1.499, 6.815], ["Si", 4.835, 1.259, 6.854], ["Si", 6.575, 14.945, 6.928], ["Si", 10.118, 15.389, 7.004], ["Co", 8.392, 10.984, 7.026], ["Si", 13.908, 15.496, 7.033], ["Si", 6.524, 12.359, 7.038], ["Si", 10.366, 12.269, 7.08], ["Co", 4.576, 11.043, 7.08], ["Co", 12.075, 10.656, 7.083], ["Si", 8.546, 3.873, 7.088], ["Si", 1.168, 4.06, 7.113], ["Si", 2.612, 12.292, 7.141], ["Co", 3.201, 2.846, 7.175], ["Co", 6.999, 2.122, 7.186], ["Si", 5.267, 3.712, 7.298], ["Co", 10.582, 2.749, 7.329], ["Si", 9.525, 0.67, 7.428], ["Si", 10.948, 21.531, 7.653], ["Si", 8.203, 20.618, 7.798], ["Co", 3.993, 21.424, 8.048], ["Co", 10.198, 19.518, 8.07], ["Si", 1.563, 8.448, 8.104], ["Si", 7.92, 6.189, 8.126], ["Co", 6.197, 7.822, 8.131], ["Si", 8.193, 9.015, 8.135], ["Si", 4.332, 9.119, 8.172], ["Si", 10.423, 7.43, 8.208], ["Si", 5.814, 19.986, 8.256], ["Co", 3.478, 6.959, 8.304], ["Co", 5.169, 17.798, 8.361], ["Co", 12.268, 6.133, 8.382], ["Si", 12.09, 18.201, 8.407], ["Si", 3.36, 19.265, 8.417], ["Si", 9.556, 17.338, 8.488], ["Co", 11.512, 15.996, 8.598], ["Si", 5.443, 5.709, 8.61], ["Si", 2.888, 4.628, 8.729], ["Si", 7.07, 16.477, 8.777], ["Si", 4.61, 15.58, 8.829], ["Co", 7.106, 4.128, 8.841], ["Co", 6.48, 14.125, 8.934], ["Si", 10.853, 13.782, 9.015], ["Si", 8.386, 12.787, 9.076], ["Co", 1.752, 2.53, 9.084], ["Si", 13.313, 14.616, 9.09], ["Co", 12.773, 12.416, 9.124], ["Si", 11.348, 4.011, 9.164], ["Si", 9.061, 2.946, 9.233], ["Si", 3.755, 1.378, 9.253], ["Si", 5.861, 11.946, 9.399], ["Si", 6.445, 2.079, 9.399], ["Co", 8.32, 0.818, 9.415], ["Si", 3.447, 11.167, 9.423], ["Si", 12.209, 10.296, 9.632], ["Co", 7.861, 10.681, 9.639], ["Si", 1.456, 0.397, 9.787], ["Co", 7.128, 20.755, 9.861], ["Co", 8.989, 7.306, 9.898], ["Si", 13.922, 21.133, 9.9], ["Si", 11.442, 20.221, 9.912], ["Co", 2.845, 8.941, 9.918], ["Si", 9.722, 9.477, 10.018], ["Si", 8.966, 19.376, 10.045], ["Si", 7.022, 8.591, 10.165], ["Co", 13.33, 18.924, 10.175], ["Si", 4.722, 7.68, 10.217], ["Si", 6.465, 18.515, 10.244], ["Si", 2.089, 6.801, 10.312], ["Si", 3.951, 17.605, 10.374], ["Si", 10.878, 6.034, 10.392], ["Co", 8.355, 17.173, 10.44], ["Co", 4.014, 5.513, 10.441], ["Si", 12.732, 16.725, 10.499], ["Si", 8.295, 5.113, 10.565], ["Si", 10.256, 15.869, 10.587], ["Co", 3.36, 15.398, 10.735], ["Si", 7.708, 14.96, 10.756], ["Si", 5.836, 4.18, 10.792], ["Si", 3.218, 3.331, 10.89], ["Co", 9.611, 13.667, 10.9], ["Si", 5.249, 14.091, 10.916], ["Co", 10.159, 3.885, 10.975], ["Si", 2.703, 13.183, 11.053], ["Co", 5.073, 1.991, 11.066], ["Si", 0.755, 2.49, 11.158], ["Si", 11.528, 12.377, 11.168], ["Co", 4.589, 11.916, 11.267], ["Si", 9.561, 1.618, 11.318], ["Si", 7.048, 0.698, 11.424], ["Si", 9.016, 11.514, 11.426], ["Si", 6.52, 10.642, 11.547], ["Co", 10.962, 10.195, 11.617], ["Co", 0.149, 0.308, 11.618], ["Si", 8.344, 21.408, 11.662], ["Si", 3.983, 9.759, 11.747], ["Si", 5.822, 20.569, 11.799], ["Co", 10.218, 20.112, 11.832], ["Si", 1.551, 8.889, 11.852], ["Si", 14.587, 19.683, 11.961], ["Si", 10.227, 8.007, 11.969], ["Co", 5.858, 8.451, 12.005], ["Si", 12.089, 18.786, 12.09], ["Si", 7.759, 7.132, 12.1], ["Co", 5.204, 18.382, 12.133], ["Co", 12.099, 6.722, 12.178], ["Si", 9.608, 17.927, 12.202], ["Si", 5.203, 6.261, 12.322], ["Si", 7.079, 17.046, 12.356], ["Co", 11.468, 16.586, 12.401], ["Si", 2.729, 5.412, 12.427], ["Co", 7.082, 4.973, 12.513], ["Si", 4.594, 16.184, 12.515], ["Si", 13.365, 15.311, 12.658], ["Si", 11.506, 4.557, 12.677], ["Co", 6.472, 14.861, 12.701], ["Si", 10.834, 14.412, 12.756], ["Si", 8.914, 3.642, 12.851], ["Co", 2.087, 3.24, 12.856], ["Si", 8.365, 13.569, 12.902], ["Si", 6.401, 2.773, 12.912], ["Co", 12.731, 13.131, 12.982], ["Si", 5.834, 12.686, 13.098], ["Si", 3.948, 1.905, 13.108], ["Co", 8.281, 1.467, 13.186], ["Si", 3.36, 11.837, 13.25], ["Si", 1.475, 1.057, 13.32], ["Co", 7.743, 11.392, 13.328], ["Si", 12.137, 10.965, 13.42], ["Si", 10.157, 0.148, 13.496], ["Si", 9.639, 10.093, 13.536], ["Co", 7.09, 21.316, 13.557], ["Si", 11.46, 20.865, 13.615], ["Co", 2.733, 9.659, 13.659], ["Si", 7.112, 9.226, 13.746], ["Si", 8.963, 19.995, 13.769], ["Co", 8.989, 7.898, 13.868], ["Co", 13.333, 19.554, 13.869], ["Si", 4.591, 8.334, 13.889], ["Si", 6.442, 19.131, 13.939], ["Si", 2.092, 7.469, 13.975], ["Si", 3.958, 18.257, 14.079], ["Co", 8.329, 17.812, 14.113], ["Si", 10.867, 6.595, 14.148], ["Si", 12.714, 17.364, 14.194], ["Co", 3.958, 6.145, 14.224], ["Si", 8.353, 5.723, 14.303], ["Si", 10.208, 16.498, 14.333], ["Co", 3.327, 16.07, 14.441], ["Si", 5.837, 4.839, 14.456], ["Si", 7.707, 15.623, 14.502], ["Co", 10.234, 4.408, 14.559], ["Si", 3.34, 3.974, 14.631], ["Si", 5.214, 14.763, 14.642], ["Co", 9.595, 14.318, 14.711], ["Si", 0.846, 3.1, 14.807], ["Si", 2.685, 13.883, 14.807], ["Co", 5.211, 2.662, 14.883]], "upper_crystal": {"fills_the_heights_above_A": 14.922, "vectors_A": [[11.276, 0.0, 0.0], [3.7587, 21.5918, 0.0], [-0.6264, 9.9235, 0.1542]], "atoms_A": [["Co", 5.211, 2.662, 14.883], ["Si", 5.838, 4.843, 14.498], ["Si", 7.091, 9.205, 13.726]]}}, "run_times": ["r²SCAN relaxation of the bulk, in our DFT code (3 atoms): 9 s on 16 vCPUs (AMD EPYC).", "search for the boundary's low forms, on the learned potentials PET-MAD-XS and PET-MAD, 5 runs: 14,496 to 23,341 s each on 32 vCPUs (AMD EPYC, Intel Xeon).", "anneals by molecular dynamics, and relaxations with a learned potential, and not DFT, 3 runs (573 to 603 atoms): 855 to 1,402 s each on one shared H100.", "r²SCAN relaxation of a form of the boundary, in our DFT code, 33 runs (573 to 621 atoms): 26 to 53 s each on one H200.", "r²SCAN single points of the grains' perfect crystals, in our DFT code, 2 runs (3 atoms): 7 to 16 s each on one H200.", "r²SCAN single point of the bicrystal, in our DFT code, 2 runs (573 to 603 atoms): 263 s each on one H200.", "PBEsol relaxation of the bulk, in our DFT code (3 atoms): 7 s on 16 vCPUs (AMD EPYC).", "PBEsol single point of the bicrystal, in our DFT code (573 atoms): 56 s on one H200.", "PBEsol single points of the grains' perfect crystals, in our DFT code (3 atoms): 17 s on one H200.", "RPBE relaxation of the bulk, in our DFT code (3 atoms): 10 s on 16 vCPUs (AMD EPYC).", "RPBE single point of the bicrystal, in our DFT code (573 atoms): 60 s on one H200.", "RPBE single points of the grains' perfect crystals, in our DFT code (3 atoms): 21 s on one H200.", "r²SCAN transmission in our DFT code, 2 runs (874 to 889 atoms): 1,851 to 1,965 s each on one H200.", "PBEsol transmission in our DFT code (874 atoms): 1,089 s on one H200.", "LAK transmission in our DFT code (874 atoms): 3,466 s on one H200."]}